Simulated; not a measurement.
{"formula": "Ce3MnGaS7", "space_group": "P6_3", "property": "orbital make-up of the electronic states", "method": {"name": "r²SCAN, with Löwdin's projections of the states", "program": "our DFT code", "known_error": "In our tests on 61 crystals, our DFT code and VASP agreed within 0.05 eV on a centre and 1 point on a share nine times in ten, but another choice of orbitals often changes a share by 10 to 60% of itself, and typically moves a centre by 0.1 eV, or by 0.3 for an early metal's d and 0.7 for a metal's p."}, "notes": ["Our DFT code projects the states on free atoms' orbitals, made orthogonal by Löwdin's method, and our own script averages over energy, so counts and shares are approximate.", "A shell's centre is the mean energy of the middle 80% of its filled states, over all its element's atoms, and its marks are the means around their 10% and 90% points. Its count includes its share of the bonds, so a formally empty shell has one too.", "Energies are from the valence-band top, and states are counted down to −12 eV, or −17 for Ce 5d, Ga 4s, Ga 4p and S 3p. A shell may have gaps between its marks, so its centre is a mean and needn't be a level. Weight in a distant band can pull a mark far out, and the centre too.", "The shares of the highest filled and the lowest empty state are means over any states that are degenerate with them. Those within 0.3 eV can differ, since a flatter band nearby can outweigh that state.", "The rest of the states lies in shells that aren't named, such as most elements' outer s, or in no orbital, as between the atoms. Most metals' empty p shells aren't projected on, so their neighbours' counts and shares take in part of that weight.", "The d shell of Ce is wide enough to take in part of the neighbours' states, so its weight in the filled states can be too high.", "These states are calculated without spin–orbit coupling, which would split Ce 4f.", "The remaining notes are on the crystal's structure and ground state.", "r²SCAN leaves the 4f electron of trivalent Ce at the Fermi level, which can make an insulator a metal. A partly filled 4f shell has several states in r²SCAN, and a calculation can end in one that is up to 0.1 eV per atom above the lowest.", "r²SCAN can choose the wrong magnetic order, or give one to a crystal that really has none."], "caution": "The crystal's structure or ground state is in some doubt; see the notes after the results.", "values": {"filled_shells": {"Ce 5d": {"electrons_per_atom": 1.7, "centre_eV": null, "lower_mark_eV": null, "upper_mark_eV": -2.2}, "Ce 4f": {"electrons_per_atom": 1.2, "centre_eV": -0.27, "lower_mark_eV": -2.5, "upper_mark_eV": 0.0}, "Mn 3d": {"electrons_per_atom": 5.3, "centre_eV": -3.31, "lower_mark_eV": -4.7, "upper_mark_eV": -1.2}, "Ga 4s": {"electrons_per_atom": 0.9, "centre_eV": -8.63, "lower_mark_eV": -13.8, "upper_mark_eV": -5.6}, "Ga 4p": {"electrons_per_atom": 1.6, "centre_eV": null, "lower_mark_eV": null, "upper_mark_eV": -2.9}, "S 3p": {"electrons_per_atom": 4.7, "centre_eV": -3.23, "lower_mark_eV": -5.1, "upper_mark_eV": -1.8}}, "shares_within_0.3_eV_of_the_valence_band_top_percent": {"Ce 4f": 96, "S 3p": 2, "Mn 3d": 1, "Ce 5d": 1}, "shares_within_0.3_eV_of_the_conduction_band_bottom_percent": {"Ce 4f": 93, "Ce 5d": 3, "S 3p": 2, "Mn 3d": 1, "the rest": 1}, "shares_of_the_highest_filled_state_percent": {"Ce 4f": 94, "S 3p": 4, "Mn 3d": 1, "Ce 5d": 1}, "shares_of_the_lowest_empty_state_percent": {"Ce 4f": 96, "Ce 5d": 1, "Ga 4s": 1, "the rest": 1}}, "structure": {"cell": {"a": 10.128, "c": 6.079}, "sites": [["Ce", "6c", 0.1438, 0.3755, 0], ["Mn", "2a", 0, 0, 0.2903], ["Ga", "2b", "1/3", "2/3", 0.4186], ["S", "2b", "1/3", "2/3", 0.7872], ["S", "6c", 0.0923, 0.2356, 0.5495], ["S", "6c", 0.0974, 0.5788, 0.2696]], "relaxed_in": "r²SCAN", "starting_structure": "a calculated one from the Open Quantum Materials Database"}, "ground_state": {"method": "r²SCAN", "program": "our DFT code", "energy_above_hull_meV_per_atom": 0, "magnetic_order": "antiferromagnetic", "kind_of_order_is_decided_in_this_method": false}, "notes_on_the_results": {"notes": ["Part of Ce 5d lies far down, among the s bands, which pull its lower mark down to −12.8 eV, and can pull its centre too, which comes out at −4.56 eV, so neither is given as a value.", "Part of Ga 4p lies far down, among the s bands, which pull its lower mark down to −12.9 eV, and can pull its centre too, which comes out at −6.95 eV, so neither is given as a value.", "The remaining notes are on the crystal's structure and ground state.", "The magnetic order is undecided, since the lowest states are too close to rank with confidence.", "Beside the open 4f shell of trivalent Ce, the gap in r²SCAN usually opens at the 4f levels, and one of this size was typically a third of HSE06's in our tests."]}, "run_times": {"this_property": ["Our DFT code, r²SCAN single point with density of states (24 atoms, 80 k-points, 441-point k-mesh for the density of states, spin-polarised): 10 min on 16 vCPUs (AMD EPYC)."]}}